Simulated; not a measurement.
{"formula": "TiTa3Fe4", "space_group": "P4/mmm", "property": "orbital make-up of the electronic states", "method": {"name": "r²SCAN, with Löwdin's projections of the states", "program": "our DFT code", "known_error": "In our tests on 61 crystals, our DFT code and VASP agreed within 0.05 eV on a centre and 1 point on a share nine times in ten, but another choice of orbitals often changes a share by 10 to 60% of itself, and typically moves a centre by 0.1 eV, or by 0.3 for an early metal's d and 0.7 for a metal's p."}, "notes": ["Our DFT code projects the states on free atoms' orbitals, made orthogonal by Löwdin's method, and our own script averages over energy, so counts and shares are approximate.", "A shell's centre is the mean energy of the middle 80% of its filled states, over all its element's atoms, and its marks are the means around their 10% and 90% points. Its count includes its share of the bonds, so a formally empty shell has one too.", "Energies are from the Fermi level, and states are counted down to −12 eV, or −17 for Ti 3d and Ta 5d. A shell may have gaps between its marks, so its centre is a mean and needn't be a level. Weight in a distant band can pull a mark far out, and the centre too.", "Densities of states are of both spins, and are converged to about 5%, except beside narrow peaks and in dips. Those at the Fermi level are averaged over about 0.1 eV, so beside a steep edge they take in its tail.", "The rest of the states lies in shells that aren't named, such as most elements' outer s, or in no orbital, as between the atoms. Most metals' empty p shells aren't projected on, so their neighbours' counts and shares take in part of that weight.", "These states are calculated without spin–orbit coupling, which would split Ta 5d.", "The remaining notes are on the crystal's structure and ground state.", "r²SCAN puts the magnetic metals Cr, Fe and Co too low in energy beside many of their compounds, so one that has been made can seem unstable, most of all where that element is among its competing phases.", "r²SCAN can give a metal moments that are too large, or that the real one lacks, and can choose the wrong order."], "structure": {"cell": {"a": 3.042, "c": 12.168}, "sites": [["Ti", "1a", 0, 0, 0], ["Ta", "1b", 0, 0, 0.5], ["Ta", "2g", 0, 0, 0.2464], ["Fe", "2h", 0.5, 0.5, 0.1229], ["Fe", "2h", 0.5, 0.5, 0.3733]], "relaxed_in": "r²SCAN", "starting_structure": "a calculated one from the Alexandria database"}, "values": {"filled_shells": {"Ti 3d": {"electrons_per_atom": 2.9, "centre_eV": -2.05, "lower_mark_eV": -3.9, "upper_mark_eV": -0.7}, "Ta 5d": {"electrons_per_atom": 4.0, "centre_eV": -2.85, "lower_mark_eV": -4.7, "upper_mark_eV": -0.9}, "Fe 3d": {"electrons_per_atom": 6.9, "centre_eV": -2.1, "lower_mark_eV": -3.8, "upper_mark_eV": -0.7}}, "states_at_the_fermi_level_per_eV_per_atom": 0.56, "mean_states_per_eV_per_atom_in_ranges_from_the_fermi_level": {"−1.5 to 0 eV": 1.05, "−0.3 to 0 eV": 0.7, "0 to 0.3 eV": 0.59, "0 to 1.5 eV": 0.77}, "shares_at_the_fermi_level_percent": {"Fe 3d": 37, "Ta 5d": 36, "Ti 3d": 8, "the rest": 18}, "states_at_the_fermi_level_per_eV_per_atom_of_its_element": {"Ti 3d": 0.37, "Ta 5d": 0.54, "Fe 3d": 0.42}}, "ground_state": {"method": "r²SCAN", "program": "our DFT code", "energy_above_hull_meV_per_atom": 42, "magnetic_order": "ferrimagnetic"}, "notes_on_the_results": {"notes": ["Within 1.5 eV of the Fermi level the density of states, per eV and atom and averaged over about 0.1 eV, is highest (1.67) at the lower end of that range. Within 1.5 eV of the Fermi level it is lowest (0.55) at −0.05 eV."]}, "run_times": {"this_property": ["Our DFT code, r²SCAN single point with density of states (8 atoms, 432 k-points, 2,904-point k-mesh for the density of states, spin-polarised): 50 s on 16 vCPUs (AMD EPYC)."]}}